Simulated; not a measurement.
{"series": "On surfaces of HfF₄, a metal atom takes 4 HCOO in exchange for the surface's halide", "what_changes": "the face or the site", "about": "These values are gathered from the members' own records, and the series may have further members that aren't given here. A pair of members is compared in the methods that have both. The methods disagree on it if two put it in opposite orders, each by more than any stated margin, and it's otherwise too close to tell if one is within that margin. Signs are counted likewise. A percentage is null where the mean size is within the margin. Agreement between methods doesn't show that they're right.", "quantities": [{"quantity": "the energy to take up the last ligand from its acid, in eV", "methods_and_checks": ["A model of a step in thermal atomic layer etching. Materials and reagents are varied systematically, so this pair needn't be a known or workable etch. Each value is the energy of its equation's right side less the left, so a large positive one is a very unfavourable step. What isn't in square brackets is a gas. Each gas is the one written molecule, though some would condense or form dimers, as those of Al and Ga do strongly. Plane-wave PAW DFT, with no zero-point terms. Learned potentials proposed the structures, r²SCAN+rVV10 converged them, and any other method is a single point on those. RPBE has no dispersion term, so can put a state that dispersion binds, as it does a large adsorbed molecule, far too high. This sort missed our check against the temperatures at which chlorosilanes and TiCl₄ begin to etch fluoride powders, which tests only an order. Over 17 cases, the energy of an atom's whole removal from one flat face in r²SCAN+rVV10 put 28 of 38 like pairs (74%) in the measured order, where the mark was 75% and chance gives 50%. Those cases rest on seven slabs, and no other ligand or sort of surface was tested. With two or more ligands on the atom, one search alone can miss a far lower form. "], "members": [{"member": "HfF₄(100)", "note": "[Hf with 3 HCOO] + HCOOH → [Hf with 4 HCOO] + HF. By a learned potential, the surface with 4 HCOO on its Hf atom and 4 F fewer is metastable by about 0.7 eV.", "r²SCAN+rVV10": 0.64, "HSE06-D3(BJ)": 0.79, "rev-vdW-DF2": 0.72, "RPBE": 1.35, "ωB97M-V": 0.57}, {"member": "HfF₄(100) with one added HfF₄ unit", "note": "[Hf with 3 HCOO] + HCOOH → [Hf with 4 HCOO] + HF. It starts from a rebuilt surface, 0.09 eV below the prepared one in r²SCAN+rVV10, in which the Hf atom has 6 F as neighbours. HSE06-D3(BJ), rev-vdW-DF2 and above all RPBE put the prepared surface below the rebuilt one, which shifts their values wherever only one side is rebuilt.", "r²SCAN+rVV10": 0.12, "HSE06-D3(BJ)": 0.14, "rev-vdW-DF2": 0.16, "RPBE": 0.65, "ωB97M-V": 0.09}, {"member": "amorphous HfF₄", "note": "[Hf with 3 HCOO] + HCOOH → [Hf with 4 HCOO] + HF. Its own record lists a doubt.", "r²SCAN+rVV10": 0.05, "HSE06-D3(BJ)": 0.11, "rev-vdW-DF2": 0.15, "RPBE": 0.64, "ωB97M-V": 0.0}], "agreement": {"margin": 0.03, "all methods but RPBE": {"on_each_member's_sign": {"agree": 2, "disagree": 0, "too_close_to_tell": 1}, "on_each_pair's_order": {"agree": 2, "disagree": 0, "too_close_to_tell": 1}}, "all methods": {"on_each_member's_sign": {"agree": 2, "disagree": 0, "too_close_to_tell": 1}, "on_each_pair's_order": {"agree": 2, "disagree": 0, "too_close_to_tell": 1}}, "HSE06-D3(BJ) against r²SCAN+rVV10": {"on_each_member's_sign": {"agree": 3, "disagree": 0}, "on_each_pair's_order": {"agree": 2, "disagree": 0, "too_close_to_tell": 1}, "mean_difference": 0.0767, "mean_absolute_difference_as_percent_of_the_mean_size": 28.4, "mean_absolute_difference_in_changes_between_members_as_percent_of_their_mean_size": 22.0}, "rev-vdW-DF2 against r²SCAN+rVV10": {"on_each_member's_sign": {"agree": 3, "disagree": 0}, "on_each_pair's_order": {"agree": 2, "disagree": 0, "too_close_to_tell": 1}, "mean_difference": 0.0733, "mean_absolute_difference_as_percent_of_the_mean_size": 27.2, "mean_absolute_difference_in_changes_between_members_as_percent_of_their_mean_size": 10.2}, "ωB97M-V against r²SCAN+rVV10": {"on_each_member's_sign": {"agree": 2, "disagree": 0, "too_close_to_tell": 1}, "on_each_pair's_order": {"agree": 3, "disagree": 0}, "mean_difference": -0.05, "mean_absolute_difference_as_percent_of_the_mean_size": 18.5, "mean_absolute_difference_in_changes_between_members_as_percent_of_their_mean_size": 6.8}, "RPBE against r²SCAN+rVV10": {"on_each_member's_sign": {"agree": 3, "disagree": 0}, "on_each_pair's_order": {"agree": 2, "disagree": 0, "too_close_to_tell": 1}, "mean_difference": 0.61, "mean_absolute_difference_as_percent_of_the_mean_size": 225.9, "mean_absolute_difference_in_changes_between_members_as_percent_of_their_mean_size": 30.5}}}, {"quantity": "the energy for the atom to leave with its ligands, in eV", "methods_and_checks": ["A model of a step in thermal atomic layer etching. Materials and reagents are varied systematically, so this pair needn't be a known or workable etch. Each value is the energy of its equation's right side less the left, so a large positive one is a very unfavourable step. What isn't in square brackets is a gas. Each gas is the one written molecule, though some would condense or form dimers, as those of Al and Ga do strongly. Plane-wave PAW DFT, with no zero-point terms. Learned potentials proposed the structures, r²SCAN+rVV10 converged them, and any other method is a single point on those. RPBE has no dispersion term, so can put a state that dispersion binds, as it does a large adsorbed molecule, far too high. This sort missed our check against the temperatures at which chlorosilanes and TiCl₄ begin to etch fluoride powders, which tests only an order. Over 17 cases, the energy of an atom's whole removal from one flat face in r²SCAN+rVV10 put 28 of 38 like pairs (74%) in the measured order, where the mark was 75% and chance gives 50%. Those cases rest on seven slabs, and no other ligand or sort of surface was tested. With two or more ligands on the atom, one search alone can miss a far lower form. "], "members": [{"member": "HfF₄(100)", "note": "[Hf with 4 HCOO] → [vacancy] + Hf(HCOO)₄. By a learned potential, the surface with 4 HCOO on its Hf atom and 4 F fewer is metastable by about 0.7 eV.", "r²SCAN+rVV10": 4.89, "HSE06-D3(BJ)": 4.28, "rev-vdW-DF2": 3.65, "RPBE": 0.11, "ωB97M-V": 5.07}, {"member": "HfF₄(100) with one added HfF₄ unit", "note": "[Hf with 4 HCOO] → [vacancy] + Hf(HCOO)₄. It starts from a rebuilt surface, 0.09 eV below the prepared one in r²SCAN+rVV10, in which the Hf atom has 6 F as neighbours. HSE06-D3(BJ), rev-vdW-DF2 and above all RPBE put the prepared surface below the rebuilt one, which shifts their values wherever only one side is rebuilt.", "r²SCAN+rVV10": 3.87, "HSE06-D3(BJ)": 3.55, "rev-vdW-DF2": 3.1, "RPBE": 0.56, "ωB97M-V": 4.03}, {"member": "amorphous HfF₄", "note": "[Hf with 4 HCOO] → [vacancy] + Hf(HCOO)₄. Its own record lists a doubt.", "r²SCAN+rVV10": 4.19, "HSE06-D3(BJ)": 3.94, "rev-vdW-DF2": 3.36, "ωB97M-V": 4.36}]}, {"quantity": "the energy of the whole removal from this site, in eV", "methods_and_checks": ["A model of a step in thermal atomic layer etching. Materials and reagents are varied systematically, so this pair needn't be a known or workable etch. Each value is the energy of its equation's right side less the left, so a large positive one is a very unfavourable step. What isn't in square brackets is a gas. Each gas is the one written molecule, though some would condense or form dimers, as those of Al and Ga do strongly. Plane-wave PAW DFT, with no zero-point terms. Learned potentials proposed the structures, r²SCAN+rVV10 converged them, and any other method is a single point on those. RPBE has no dispersion term, so can put a state that dispersion binds, as it does a large adsorbed molecule, far too high. This sort missed our check against the temperatures at which chlorosilanes and TiCl₄ begin to etch fluoride powders, which tests only an order. Over 17 cases, the energy of an atom's whole removal from one flat face in r²SCAN+rVV10 put 28 of 38 like pairs (74%) in the measured order, where the mark was 75% and chance gives 50%. Those cases rest on seven slabs, and no other ligand or sort of surface was tested. With two or more ligands on the atom, one search alone can miss a far lower form. "], "members": [{"member": "HfF₄(100)", "note": "[surface] + 4 HCOOH → [vacancy] + Hf(HCOO)₄ + 4 HF.", "r²SCAN+rVV10": 4.24, "HSE06-D3(BJ)": 3.96, "rev-vdW-DF2": 3.61, "RPBE": 2.51, "ωB97M-V": 4.17}, {"member": "HfF₄(100) with one added HfF₄ unit", "note": "[surface] + 4 HCOOH → [vacancy] + Hf(HCOO)₄ + 4 HF. It starts from a rebuilt surface, 0.09 eV below the prepared one in r²SCAN+rVV10, in which the Hf atom has 6 F as neighbours. HSE06-D3(BJ), rev-vdW-DF2 and above all RPBE put the prepared surface below the rebuilt one, which shifts their values wherever only one side is rebuilt.", "r²SCAN+rVV10": 2.8, "HSE06-D3(BJ)": 2.34, "rev-vdW-DF2": 2.18, "ωB97M-V": 2.75}, {"member": "amorphous HfF₄", "note": "[surface] + 4 HCOOH → [vacancy] + Hf(HCOO)₄ + 4 HF. Its own record lists a doubt.", "r²SCAN+rVV10": 3.59, "HSE06-D3(BJ)": 3.46, "rev-vdW-DF2": 3.14, "RPBE": 2.42, "ωB97M-V": 3.54}]}]}